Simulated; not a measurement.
{"subject": "a clean grain boundary", "material": "Rh (fcc)", "boundary": "Σ3 (441)/(225)[1-10] asymmetric tilt boundary", "method": "Plane-wave PAW DFT in our DFT code, at 0 K, without vibrations or spin–orbit coupling. The cell is a periodic bicrystal of 76 atoms, with two equivalent boundaries about 13 Å apart. r²SCAN relaxed its atoms (to 0.01 eV/Å, from a shaken start in place of the program's test for saddles) and its third vector, with the other two held at r²SCAN's bulk lattice. The boundary's energy is the bicrystal's excess over the perfect crystal, on the same k-points in the plane. The work of separation is the energy to part one boundary into two faces in the same repeat, so it has no plastic work and no larger reconstruction. The faces are as the cut leaves them, and may keep part of the boundary. r²SCAN relaxed the faces on a coarser mesh, and their energy is on the bicrystal's. The values in PBEsol and RPBE are single points on r²SCAN's structures, scaled evenly to each method's own bulk volume. The bicrystal's mesh has 88 k-points, a Gaussian smearing of 0.15 eV is extrapolated to none, and the smooth cutoff's middle is 450 eV in r²SCAN, 450 eV in PBEsol and 450 eV in RPBE. The search for lower electronic states was on for these energies.", "search": "Potentials only proposed the structures. 550 trials, many with annealing, varied the grains' slide and the boundary's number of atoms, in repeats of up to 2 coincidence cells. Most ran on the learned potential NEP89, and the learned potential PET-MAD ranked the best. The first two searches, which were independent, ended on the same energy. r²SCAN relaxed 3 candidates, and this is the lowest that ended soundly, or the simplest within 0.003 J/m² plus 0.7% of it. The cut is the weakest that the potential found among 64 flat and wavy ones, with the two weakest compared in r²SCAN.", "lab_check": "This sort missed its lab check, of clean boundaries in metals. The median of three of our higher-energy boundaries stood for a polycrystal. The energies were measured hot, and ours are at 0 K. Works of separation are unchecked.", "our_tests": "These are of samples from all our crystals. Of 62 boundaries searched again, about three times as long and from other seeds, 4 fell by 3 to 5% in energy and no other by over 1%. In 30, grains 1.7 times as thick changed the energy by 1.3% on average (at most 6.5%), and the excess volume by 0.03 Å (10% of its mean). Relaxing 13 again, with no symmetry and the program's own tolerances and test for saddles, left 12 within 0.5%, while one grain of the other transformed. On six, VASP's r²SCAN was within 3% of our DFT code's in the work of separation, and in the energy within 4%, or 0.003 J/m² for a twin of 0.02.", "geometry": {"disorientation_deg": 60.0, "lower_grain's_directions": {"x": "[1-10]", "y": "[11-8]"}, "r²SCAN_lattice_constants_A": [3.801, 3.801, 3.801], "in_series": ["the misorientation of the (111) twin, on other planes through [1-10], at 25.2° (the plane's inclination to (111))"]}, "boundary_energy_J_m2": {"r²SCAN": 0.733, "PBEsol": 0.793, "RPBE": 0.649}, "work_of_separation_J_m2": {"r²SCAN": 4.54, "PBEsol": 4.96, "RPBE": 3.64}, "agreement": "The methods agree on the sign of the boundary's energy, and span 20% of r²SCAN's value. The methods agree on the sign of the work of separation, and span 29% of r²SCAN's value.", "r²SCAN_form": {"about": "A bond joins atoms within 3.24 Å. An atom is disturbed if its nearest shells, of twelve or more atoms, lie, as a root mean square, over a tenth of the shortest bond from their places in either grain. A hole's radius is the distance from its middle to the nearest nucleus. Counts are for one boundary.", "excess_volume_A3_per_A2": 0.16, "repeat_in_coincidence_cells": 1, "repeat's_area_A2": 41.5, "the_boundary's_plane_is": "no mirror or glide plane", "disturbed_atoms_per_nm2": 26.5, "net_bonds_missing_per_nm2": 9.6, "bonds_cut_in_separation_per_nm2": 53.0, "shortest_distances_A": {"bicrystal": {"Rh–Rh": 2.57}, "bulk": {"Rh–Rh": 2.69}}, "roomiest_hole's_radius_A": {"bicrystal": 2.04, "bulk": 1.9}}, "r²SCAN_sites": {"about": "The 12 most disturbed of the boundary's unlike sites, and then the bulk's.", "columns": ["element", "height_over_the_boundary_A", "in_each_repeat", "bonds", "shortest_bond_A", "mean_bond_A", "voronoi_volume_A3", "bader_charge_e"], "rows": [["Rh", 1.61, 1, 12, 2.62, 2.68, 13.6, -0.03], ["Rh", 0.6, 1, 12, 2.64, 2.69, 13.7, -0.02], ["Rh", 0.97, 1, 11, 2.63, 2.74, 15.3, 0.0], ["Rh", -0.41, 1, 12, 2.65, 2.68, 13.7, -0.01], ["Rh", -1.41, 1, 12, 2.65, 2.68, 13.6, -0.02], ["Rh", -2.38, 1, 11, 2.6, 2.65, 13.7, -0.03], ["Rh", 2.61, 1, 11, 2.57, 2.66, 13.9, 0.0], ["Rh", 0.05, 1, 11, 2.57, 2.68, 14.2, 0.0], ["Rh", -1.41, 1, 11, 2.67, 2.75, 15.6, -0.01], ["Rh", -0.22, 1, 10, 2.6, 2.69, 15.3, 0.02], ["Rh", -3.21, 1, 11, 2.63, 2.69, 14.4, -0.02], ["Rh", 0.83, 1, 12, 2.65, 2.7, 13.9, 0.03], ["Rh", "bulk", null, 12, 2.69, 2.69, 13.7, 0.0]]}, "r²SCAN_other_forms": [{"repeat_in_coincidence_cells": 1, "boundary_energy_J_m2": 0.795, "excess_volume_A3_per_A2": 0.07}], "r²SCAN_structure": {"about": "The relaxed bicrystal, in Cartesian Å. One boundary lies at z = 12.74, and the other at about 0.", "cell": [[2.687, 0.0, 0.0], [0.0, 15.438, 0.0], [0.0, -7.562, 25.471]], "atoms": ["Rh 1.34 12.43 0.15", "Rh 1.34 7.58 0.43", "Rh 0.00 2.92 0.61", "Rh 0.00 14.54 1.20", "Rh 0.00 10.64 1.61", "Rh 1.34 4.98 1.61", "Rh 1.34 1.20 2.22", "Rh 0.00 7.05 2.59", "Rh 1.34 12.82 2.77", "Rh 0.00 3.29 3.24", "Rh 1.34 9.15 3.41", "Rh 0.00 -0.49 3.81", "Rh 1.34 5.39 4.24", "Rh 0.00 11.23 4.41", "Rh 1.34 1.63 4.84", "Rh 0.00 7.51 5.16", "Rh 1.34 13.34 5.44", "Rh 0.00 3.73 5.87", "Rh 1.34 9.60 6.08", "Rh 0.00 0.00 6.47", "Rh 1.34 5.84 6.86", "Rh 0.00 11.71 7.07", "Rh 1.34 2.10 7.50", "Rh 0.00 7.93 7.78", "Rh 1.34 -1.63 8.10", "Rh 0.00 4.21 8.53", "Rh 1.34 10.05 8.70", "Rh 0.00 0.49 9.13", "Rh 1.34 6.28 9.53", "Rh 0.00 12.14 9.70", "Rh 1.34 2.62 10.17", "Rh 0.00 8.39 10.35", "Rh 1.34 -1.20 10.72", "Rh 0.00 4.79 11.33", "Rh 1.34 10.45 11.33", "Rh 0.00 0.90 11.75", "Rh 0.00 -2.92 12.33", "Rh 1.34 7.86 12.51", "Rh 1.34 3.01 12.79", "Rh 1.34 -0.85 13.34", "Rh 0.00 10.00 13.57", "Rh 1.34 5.51 13.71", "Rh 0.00 1.23 14.35", "Rh 1.34 -3.32 14.58", "Rh 0.00 7.63 14.81", "Rh 1.34 3.28 15.34", "Rh 0.00 -1.20 15.61", "Rh 1.34 9.76 15.86", "Rh 0.00 5.37 16.14", "Rh 1.34 0.90 16.63", "Rh 0.00 -3.56 16.89", "Rh 1.34 7.46 17.17", "Rh 0.00 3.01 17.61", "Rh 1.34 -1.45 17.90", "Rh 0.00 9.56 18.19", "Rh 1.34 5.13 18.50", "Rh 0.00 0.65 18.93", "Rh 1.34 -3.78 19.21", "Rh 0.00 7.23 19.48", "Rh 1.34 2.75 19.91", "Rh 0.00 -1.68 20.22", "Rh 1.34 9.33 20.51", "Rh 0.00 4.87 20.81", "Rh 1.34 0.42 21.24", "Rh 0.00 -4.00 21.53", "Rh 1.34 6.98 21.78", "Rh 0.00 2.50 22.27", "Rh 1.34 -1.88 22.55", "Rh 0.00 -6.36 22.80", "Rh 1.34 4.60 23.07", "Rh 0.00 0.24 23.60", "Rh 1.34 -4.24 23.83", "Rh 0.00 6.65 24.06", "Rh 1.34 2.37 24.70", "Rh 0.00 -2.13 24.84", "Rh 1.34 -6.71 25.07"]}, "notes_on_the_results": {"doubts": ["In r²SCAN the cleaved cell is spin-polarised."]}, "run_times": ["search for the boundary's low forms, on the learned potential NEP89 (in LAMMPS) and the learned potential PET-MAD, 2 runs: 353 to 363 s each on 16 vCPUs (AMD EPYC).", "r²SCAN relaxation of the bulk, in our DFT code (1 atoms): 15 s on 16 vCPUs (AMD EPYC).", "r²SCAN relaxation of one form of the boundary, with single points of it and of the perfect crystal, in our DFT code, 3 runs (76 to 77 atoms): 315 to 605 s each on 16 vCPUs (AMD EPYC).", "r²SCAN single points of the bicrystal and the perfect crystal, in our DFT code, 2 runs (76 atoms): 1,374 to 2,685 s each on 16 vCPUs (AMD EPYC).", "search for the weakest cut, on the learned potential PET-MAD (76 atoms): 89 s on 16 vCPUs (AMD EPYC).", "r²SCAN relaxation and single point of the cleaved cell, in our DFT code, 2 runs (76 atoms): 9,296 to 11,245 s each on 16 vCPUs (AMD EPYC).", "PBEsol relaxation of the bulk, in our DFT code (1 atoms): 12 s on 16 vCPUs (AMD EPYC).", "PBEsol single points of the bicrystal and the perfect crystal, in our DFT code (76 atoms): 469 s on 16 vCPUs (AMD EPYC).", "PBEsol single point of the cleaved cell, in our DFT code (76 atoms): 523 s on 16 vCPUs (AMD EPYC).", "RPBE relaxation of the bulk, in our DFT code (1 atoms): 13 s on 16 vCPUs (AMD EPYC).", "RPBE single points of the bicrystal and the perfect crystal, in our DFT code (76 atoms): 581 s on 16 vCPUs (AMD EPYC).", "RPBE single point of the cleaved cell, in our DFT code (76 atoms): 567 s on 16 vCPUs (AMD EPYC)."]}